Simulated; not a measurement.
{"formula": "BaCaPb", "space_group": "Pnma", "property": "large polarons", "method": {"name": "r²SCAN, by Fröhlich's model and Feynman's solution of it, from the band masses, the Born charges and the vibrations at Γ", "program": "dft", "known_error": "In our tests on six simple semiconductors and halides, the electrons' coupling lay within 20% of the value that follows from measurements in five (listed by Devreese, arXiv:cond-mat/0004497) and was half of it in CuCl (whose measured phonon we took from memory), and holes, edges of d or f bands and compounds of Pb, Bi or Po weren't tested."}, "notes": ["Spin–orbit coupling is left out. Where an edge is made of the levels of Pb, other than s levels, it can change that carrier's mass severalfold, and the other values change with the mass.", "Masses are in electron masses, at the polar phonons' energy from each band edge, and α is the Fröhlich coupling. The model leaves out short-range forces, which can trap a carrier whatever its α.", "Here k is in the reciprocal vectors of the cell that is given.", "The remaining notes are on the crystal's structure and ground state.", "The ground state's two gaps alone don't show whether spin–orbit coupling has inverted the bands.", "Without spin–orbit coupling, the gap in r²SCAN of a compound of Pb, Bi or Po can be far wider than the real one, as it is in PbTe and Bi₂Te₃.", "With spin–orbit coupling a gap in r²SCAN is usually too narrow, unless the bands are inverted, so it needn't be nearer the real one than the gap without."], "caution": "Some of these results are doubtful; see the notes after them.", "structure": {"cell": {"a": 8.955, "b": 5.354, "c": 9.745}, "sites": [["Ba", "4c", 0.0208, 0.25, 0.1816], ["Ca", "4c", 0.144, 0.25, 0.5724], ["Pb", "4c", 0.2758, 0.25, 0.8927]], "relaxed_in": "r²SCAN", "starting_structure": "a calculated one from the Materials Project"}, "values": {"electron_frohlich_coupling": 0.582, "electron_polaron_binding_meV": 7.2, "electron_polaron_mass_m_e": 0.32, "hole_frohlich_coupling": 0.766, "hole_polaron_binding_meV": 9.5, "hole_polaron_mass_m_e": 0.61, "mean_longitudinal_polar_phonon_meV": 12}, "ground_state": {"method": "r²SCAN", "program": "dft", "energy_above_hull_meV_per_atom": 0, "magnetic_order": "none"}, "notes_on_the_results": {"notes": ["ε∞ is 15.49 and ε₀ is 27.0, and 1/ε∞ − 1/ε₀, as a mean over directions, is 0.0275. The longitudinal polar modes that screen most lie between 10 and 19 meV.", "Electrons, at Γ: the conductivity mass is 0.28, and α uses ⟨√m⟩² = 0.39. Summed over the polar modes, α is 0.58, and with a mean phonon of 12 meV the length √(ħ/2mω) is 28.1 Å. The polaron is bound by 7.2 meV, and its mass is 0.32. With the band's anisotropy, the coupling adds to the polaron's mass, to first order, as α = 0.78 would in a round band. By direction and band, the masses run from about 0.13 to 1.4 or more, so one mass stands for them only roughly.", "Holes, at a point near k = (0, 0.07, 0.2): the conductivity mass is 0.51, and α uses ⟨√m⟩² = 0.69. Summed over the polar modes, α is 0.77, and with a mean phonon of 12 meV the length √(ħ/2mω) is 21.3 Å. The polaron is bound by 9.5 meV, and its mass is 0.61. With the band's anisotropy, the coupling adds to the polaron's mass, to first order, as α = 0.97 would in a round band. By direction and band, the masses run from about 0.36 to 5.4 or more, so one mass stands for them only roughly. At Γ the valence bands are within 0.05 eV of this edge, which a parabola with that conductivity mass wouldn't be, so the holes' values are rough.", "Each band within 0.12 eV of an edge is calculated out to 0.4 Å⁻¹ from it, and interpolated smoothly between the calculated directions. The conductivity mass is from the carriers' mean squared speed in those bands, by Boltzmann's weights. Their kT is set to two fifths of the phonons' energy, so that a parabolic band's current would be carried at that energy.", "For the coupling and the range of masses, a band is taken as a parabola in each direction, which understates α and the polaron's mass where it flattens further out. Where it doesn't reach the phonons' energy, the parabola is fitted where it comes nearest to that, and is rough. In the coupling, a split-off band counts by its Boltzmann factor at 300 K, or is left out if it's over 0.04 eV away and flat in some direction. A polaron's mass is the conductivity mass times the factor that Feynman's whole solution gives for the ellipsoid that best fits its band.", "With so narrow a calculated gap, ε∞ and a light band's mass can be far off, and the polarons' values with them.", "Spin–orbit coupling may invert the bands, and these values, which leave it out, could then be far off."]}, "run_times": {"this_property": ["r²SCAN DFPT Γ-point phonons, permittivity and Born charges with their ground state (12 atoms, 90 k-points, further k-points of its own for the field's response): 11 min on 4 vCPUs (Intel Xeon Platinum 8375C).", "r²SCAN single point with band energies, 2 runs (12 atoms, 54 k-points): 33 s (bands at 56 k-points) and 33 s (bands at 204 k-points) on 16 vCPUs (Intel Xeon).", "r²SCAN single point with band energies (12 atoms, 54 k-points, bands at 1 k-point): 19 s on 4 vCPUs (Intel Xeon).", "r²SCAN single point with band energies (12 atoms, 54 k-points, bands at 204 k-points): 79 s on 4 vCPUs (Intel Xeon).", "Together these used 69 vCPU-minutes."]}}